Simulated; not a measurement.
{"formula": "Co3Sn2S2", "space_group": "R-3m", "property": "the elastic constants, and the bulk, shear and Young's moduli, in HSE06", "method": {"name": "small strains in HSE06, starting from the crystal as relaxed in HSE06", "program": "dft", "run_in": "HSE06", "as_run": ["There are no reliable elastic constants in HSE06. A cell's moments in r²SCAN differ between the two k-meshes, so it can't correct for the coarse k-mesh."], "in_general": "The crystal is relaxed in HSE06, with D3 dispersion if its ground state is in HSE06+D3 or has layers, chains or molecules, and strained slightly along each independent direction, in its magnetic order. Each cell's atoms are relaxed on a coarse k-mesh, and r²SCAN's change of stress on a fine one corrects for that, except in magnetic, correlated or nearly gapless insulators. The moduli are Hill's means at 0 K. The DFT code relaxes the crystal and each strained cell's atoms, and gives the stresses. Our own scripts combine them and fit the constants.", "caveats": ["Those differ slightly, which adds to the error of any difference between the runs, and can by itself fail a check."]}, "caution": "Some of these results are doubtful; see the notes after them.", "structure": {"cell": {"a": 5.456, "c": 13.325}, "sites": [["Co", "9d", 0.5, 0, 0.5], ["Sn", "3a", 0, 0, 0], ["Sn", "3b", 0, 0, 0.5], ["S", "6c", 0, 0, 0.2836]], "relaxed_in": "HSE06", "starting_structure": "a measured one from the Crystallography Open Database"}, "values": {"bulk_modulus_in_HSE06_in_GPa": null, "shear_modulus_in_HSE06_in_GPa": null, "Young's_modulus_in_HSE06_in_GPa": null}, "notes_on_the_results": {"notes": ["There are no reliable elastic constants in HSE06. A cell's moments in r²SCAN differ between the two k-meshes, so it can't correct for the coarse k-mesh.", "A linear fit to the stresses all the same gives, in GPa, C₁₁ = 127, C₁₂ = 61.9, C₁₃ = 45.6, C₃₃ = 195, C₄₄ = 48.7, C₁₄ = −34.2 (atoms relaxed under strains of about 2%, x along a and y in the plane of a and b). Hill's mean of those gives a bulk modulus of 83.0 GPa and a shear modulus of 28.8 GPa. These numbers may be far off, and don't count as results."]}, "run_times": {"this_calculation": ["r²SCAN relaxation in a fixed cell for the elastic constants, 10 runs (7 atoms, 13×13×13 k-mesh, spin-polarised): from 2.1 min to 17 min (both of those: 5 steps) on 16 vCPUs, summing to 75 min.", "r²SCAN relaxation in a fixed cell for the elastic constants, with its SCF unconverged (7 atoms, 13×13×13 k-mesh, spin-polarised, 2 steps): 14 min on 16 vCPUs (Intel Xeon).", "HSE06 relaxation in a fixed cell for the elastic constants, 5 runs (7 atoms, 5×5×5 k-mesh, spin-polarised): from 1.8 min (4 steps) to 11 min (3 steps) on 16 vCPUs, summing to 29 min.", "r²SCAN single point for the elastic constants, 13 runs (7 atoms, spin-polarised): from 17 s (5×5×5 k-mesh) to 39 s (6×6×6 k-mesh) on 4 vCPUs (Intel Xeon), summing to 5.7 min.", "r²SCAN single point for the elastic constants, 10 runs (7 atoms, 13×13×13 k-mesh, spin-polarised): 21 s to 4.0 min each on 16 vCPUs, summing to 15 min.", "HSE06 single point for the elastic constants, 4 runs (7 atoms, 6×6×6 k-mesh, spin-polarised): 3.1 to 10 min each on 16 vCPUs, summing to 24 min.", "Together these used 42 vCPU-hours."]}}